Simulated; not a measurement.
{"step": "Al(N(CH3)2)(acac)* → Al(acac)* + N(CH3)2*", "abbreviations": {"acac": "acetylacetonate, C5H7O2"}, "face": "RhAl(110)", "about": "Part of a network of reactions for the thermal atomic layer deposition of RhAl on itself. The slab was cut from the crystal at rev-vdW-DF2's lattice (a = 2.990 Å), and is 6.4 Å thick, with its lowest 50% of atoms held and Al and Rh outermost. In rev-vdW-DF2 it had the lowest surface energy of 8 endings of 5 low-index faces that aren't polar, each in its smallest cell, at chemical potentials midway between those of the film's equilibria with its two neighbouring solids. In rev-vdW-DF2's tests of this slab with Cl, CO and an adatom, a finer k-mesh than the energies' moved an energy of adsorption by up to 0.04 eV (2.3%), a wider cell (where the site was the same) by 0.009 eV (0.5%), and more held layers by 0.06 eV (3.7%), where the percentages are of those energies' mean size.", "method": "Plane-wave PAW DFT in our DFT code. rev-vdW-DF2 made the structures and vibrations, from starts that learned potentials proposed, and r²SCAN+rVV10, optB88-vdW and RPBE are single points on those structures. optB88-vdW is close kin to rev-vdW-DF2, so their agreement shows little, and RPBE has no dispersion, so it binds large fragments too weakly. A star marks what is adsorbed. Each fragment is alone in its cell on a clean face, where a film that grows is crowded and rough. Energies are electronic, with no zero-point energy unless they say so. The slab is Al56Rh56, with its lowest 56 atoms held, in a cell of 1.77 nm² by 27.5 Å, with a dipole correction. Its k-mesh is 2×2 shifted for structures and 2×2 shifted for energies, which are extrapolated from a Gaussian smearing of 0.2 eV. Each energy had a search for lower electronic states. rev-vdW-DF2's also tested for a magnet, and the other methods have spin only where it found one. Wavenumbers are with the slab held still, so by the reduced mass the stretch of a bond to one of its atoms is too low, by up to about half where that atom is much the lighter. Reactants and products are each at their lowest found, and apart, from runs that aren't among those timed here. Atoms count as bonded within 1.22 times the sum of their covalent radii plus 0.1 Å, and hollows of different stacking aren't told apart.", "search": "The learned potential PET-MAD began 18 scans and 40 guesses with the bonds half made, and refined the lowest, which it also tried at 24 other places. Another learned potential climbed from 32 copies of the lowest tops. DFT tried 3 of the lowest paths, and a lower one may exist. Moves between sites and conformers are taken to be faster than the step. One calculator jumped between all these structures, which is the likely cause of any warning on its trajectory's energy.", "known_errors": ["Against 15 barriers of small molecules on Ru, Rh, Ir and NiAl, derived from measurements (three are those of functionals that match molecular beams, one of them RPBE), the mean absolute error was 0.41 eV (46% of the mean size) in rev-vdW-DF2, 0.50 (55%) in r²SCAN+rVV10, 0.35 (39%) in optB88-vdW and 0.16 (18%) in RPBE. On average rev-vdW-DF2 put the 7 from the gas 0.56 eV (77%) too low, the 5 splittings on the surface 0.29 eV (31%) too low and the 3 recombinations 0.28 eV (22%) too high. In rev-vdW-DF2, 29 differences between them of over 0.2 eV (0.87 on average) were 58% off, and 86% had the right sign. So rev-vdW-DF2 missed our pass mark (0.2 eV and 25%, with differences under 50% off and 85% right in sign). RPBE met it. Trends between faces are barely tested. No measured case had a halogen, a precursor or a large ligand, or was on Mo or a silicide.", "In all 26 whole reactions that were checked against tabulated enthalpies (of metal halides, carbonyls and RuO₄), all four methods put the way from the gaseous precursor to the film too far uphill, by a mean 1.6 to 1.9 eV a molecule (47% to 57% of the mean size). Their spread doesn't show this error, and how it's shared among the steps is unknown.", "A random 162 steps were searched again on PET-MAD alone, about three times as hard and from another seed. In rev-vdW-DF2 its top was over 0.1 eV lower (about 14% of a typical barrier) in 24, and that much higher in 11. Only 10 of the lower ones were converged saddles that lead to the products, and those were at most 0.5 eV lower.", "As a test of the program alone, VASP made r²SCAN+rVV10 single points on the same structures for 1099 steps of smaller fragments without spin. Its barriers differed from our DFT code's by a mean 0.004 eV (0.6% of their mean size), and by at most 0.03."], "outcome": "The top is a saddle that was converged on DFT's forces, with a negative curvature along its mode. DFT relaxations from its two sides gave the structures before and after it. Those could stop at 0.05 eV/Å, so either may be a shelf and no true minimum.", "top_above_the_reactants_eV": {"rev-vdW-DF2": 1.06, "r²SCAN+rVV10": 1.16, "optB88-vdW": 1.08, "RPBE": 0.78, "range": "0.38 eV, 37% of their mean size (0.10 eV without RPBE)"}, "reaction_energy_eV": {"rev-vdW-DF2": 0.52, "r²SCAN+rVV10": 0.49, "optB88-vdW": 0.65, "RPBE": 0.4, "range": "0.25 eV, 49% of their mean size (0.16 eV without RPBE)", "signs": "agree"}, "rates": {"about": "By transition-state theory, at kT/h over the highest in free energy of the top and the two sides, with no tunnelling, diffusion or count of equivalent paths. Where two fragments meet, a constant is per site, and is to be multiplied by both coverages. The adsorbate's atoms vibrate harmonically on a rigid slab, with imaginary modes and those under 50 cm⁻¹ raised to that, which understates the entropy of what is loosely bound.", "°C": [200, 300, 400], "forward": {"rev-vdW-DF2_zero_point_change_to_the_top_eV": -0.05, "rev-vdW-DF2_prefactor_over_the_top_at_300_°C_per_s": "2.7e+13", "log10_rate_constant_per_s": {"rev-vdW-DF2": [2.7, 4.6, 6.0], "r²SCAN+rVV10": [1.5, 3.7, 5.2], "optB88-vdW": [2.4, 4.4, 5.8], "RPBE": [5.7, 7.1, 8.1], "range": [4.2, 3.4, 2.9], "range_without_RPBE": [1.2, 0.9, 0.8]}}, "backward": {"rev-vdW-DF2_zero_point_change_to_the_top_eV": -0.02, "rev-vdW-DF2_prefactor_over_the_top_at_300_°C_per_s": "1.9e+13", "log10_rate_constant_per_s": {"rev-vdW-DF2": [7.7, 8.7, 9.4], "r²SCAN+rVV10": [6.2, 7.5, 8.4], "optB88-vdW": [8.8, 9.7, 10.2], "RPBE": [9.5, 10.2, 10.7], "range": [3.3, 2.7, 2.3], "range_without_RPBE": [2.6, 2.2, 1.8]}}}, "in_rev-vdW-DF2": {"apart": {"Al(N(CH3)2)(acac)*": "Al to 1 Al and 1 Rh; N to 1 Al", "Al(acac)*": "Al to 2 Al and 2 Rh", "N(CH3)2*": "N to 1 Al and 1 Rh"}, "along_the_path": {"before": {"eV_against_the_top_on_the_structures_mesh": -1.05, "parting_Al1–N20_Å": 1.93, "bonded": "Al to 1 Al and 1 Rh; N to 1 Al"}, "top": {"eV_against_the_top_on_the_structures_mesh": 0.0, "parting_Al1–N20_Å": 3.09, "bonded": "Al to 2 Al and 2 Rh; N to 1 Al"}, "after": {"eV_against_the_top_on_the_structures_mesh": -0.5, "parting_Al1–N20_Å": 4.73, "bonded": "Al to 2 Al and 2 Rh; N to 1 Al and 1 Rh"}}, "at_the_top": {"bonds_to_the_slab_Å": {"Al1–Rh(s)": [2.43, 2.59], "Al1–Al(s)": [2.86, 3.03], "N20–Al(s)": [1.89]}, "own_bonds_Å": {"C2–C6": 1.49, "Al1–O7": 1.83, "C6–O7": 1.3, "C6–C8": 1.4, "C8–C10": 1.4, "C10–C11": 1.5, "Al1–O15": 1.83, "C10–O15": 1.29, "C16–N20": 1.45, "N20–C21": 1.45}, "bader_charge_e": 0.39, "bader_charges_e": {"Al1": 2.01, "C2": 0.02, "C6": 0.73, "O7": -1.31, "C8": -0.04, "C10": 0.74, "C11": 0.02, "O15": -1.31, "C16": 0.33, "N20": -1.31, "C21": 0.33}, "work_function_eV": {"clean": 5.02, "with_it": 3.78}, "d_band_centre_of_the_bonded_atoms_when_clean_eV": -1.62, "largest_move_of_a_slab_atom_Å": 0.47, "wavenumbers_cm-1": "76i 24 37 50 64 71 96 103 109 118 125 146 162 170 203 225 245 265 279 299 356 390 416 481 525 541 600 646 685 785 915 939 940 1003 1009 1017 1023 1033 1063 1101 1140 1175 1209 1285 1341 1348 1363 1376 1394 1397 1406 1415 1417 1428 1431 1435 1448 1527 1534 2838 2842 2872 2884 2912 2928 2949 2951 3005 3009 3059 3060 3124", "structure_Å": "Al1 0.00 0.00 1.90; C2 -0.85 2.11 5.36; H3 -1.77 2.57 4.98; H4 -0.97 1.85 6.42; H5 -0.05 2.86 5.25; C6 -0.51 0.92 4.51; O7 -0.40 1.17 3.24; C8 -0.33 -0.35 5.07; H9 -0.46 -0.47 6.14; C10 0.02 -1.48 4.31; C11 0.17 -2.83 4.92; H12 1.14 -3.25 4.62; H13 0.10 -2.80 6.02; H14 -0.60 -3.49 4.52; O15 0.20 -1.43 3.03; C16 3.26 1.23 3.10; H17 2.60 1.26 3.99; H18 4.30 1.33 3.47; H19 3.03 2.11 2.47; N20 3.06 0.00 2.34; C21 3.36 -1.17 3.14; H22 3.09 -2.09 2.58; H23 2.79 -1.16 4.09; H24 4.44 -1.24 3.39; Al(s) -1.51 1.78 -0.03; Al(s) 0.99 -1.77 -0.12; Rh(s) 0.92 0.86 -0.18; Rh(s) -1.44 -0.81 -0.10; Al(s) 3.32 0.00 0.47"}}, "notes": ["Whatever has over nine atoms other than H is in a wider cell than the rest. Each energy is taken against its own cell's clean slab."], "run_times": ["a search for a fragment's poses with the learned potential PET-MAD (136 atoms): 1,579 s on 16 vCPUs (Intel Xeon).", "a search for a step's saddles with the learned potential PET-MAD (136 atoms): 1,073 s on 16 vCPUs (AMD EPYC).", "rev-vdW-DF2 search for a saddle and its ends in our DFT code, with the learned potential PET-MAD choosing the steps (136 atoms): 1,866 s on 16 vCPUs (AMD EPYC).", "rev-vdW-DF2 relaxation of a slab in our DFT code (112 atoms): 67 s on 16 vCPUs (AMD EPYC).", "rev-vdW-DF2 single point on a slab in our DFT code, with a search for lower electronic states, 3 runs (112 to 136 atoms): 45 to 396 s each on 16 vCPUs (AMD EPYC).", "r²SCAN+rVV10 single point on a slab in our DFT code, with a search for lower electronic states, 2 runs (112 to 136 atoms): 139 to 343 s each on 16 vCPUs (AMD EPYC, Intel Xeon).", "optB88-vdW single point on a slab in our DFT code, with a search for lower electronic states, 2 runs (112 to 136 atoms): 38 to 119 s each on 16 vCPUs (AMD EPYC, Intel Xeon).", "RPBE single point on a slab in our DFT code, with a search for lower electronic states, 2 runs (112 to 136 atoms): 48 to 63 s each on 16 vCPUs (AMD EPYC, Intel Xeon).", "searches for saddles and their ends with a learned potential, and not DFT (136 atoms): 34 s on one shared H100.", "rev-vdW-DF2 force constants of an adsorbate by finite differences in our DFT code, 4 runs (136 atoms): 987 to 1,620 s each on 16 vCPUs (AMD EPYC, Intel Xeon)."]}